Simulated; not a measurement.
{"formula": "HfCrSi2", "space_group": "Pbam", "property": "orbital make-up of the electronic states", "method": {"name": "r²SCAN, with Löwdin's projections of the states", "program": "our DFT code", "known_error": "In our tests on 61 crystals, our DFT code and VASP agreed within 0.05 eV on a centre and 1 point on a share nine times in ten, but another choice of orbitals often changes a share by 10 to 60% of itself, and typically moves a centre by 0.1 eV, or by 0.3 for an early metal's d and 0.7 for a metal's p."}, "notes": ["Our DFT code projects the states on free atoms' orbitals, made orthogonal by Löwdin's method, and our own script averages over energy, so counts and shares are approximate.", "A shell's centre is the mean energy of the middle 80% of its filled states, over all its element's atoms, and its marks are the means around their 10% and 90% points. Its count includes its share of the bonds, so a formally empty shell has one too.", "Energies are from the Fermi level, and states are counted down to −17 eV. A shell may have gaps between its marks, so its centre is a mean and needn't be a level. Weight in a distant band can pull a mark far out, and the centre too.", "Densities of states are of both spins, and are converged to about 5%, except beside narrow peaks and in dips. Those at the Fermi level are averaged over about 0.1 eV, so beside a steep edge they take in its tail.", "The rest of the states lies in shells that aren't named, such as most elements' outer s, or in no orbital, as between the atoms. Most metals' empty p shells aren't projected on, so their neighbours' counts and shares take in part of that weight.", "These states are calculated without spin–orbit coupling, which would split Hf 5d.", "The remaining notes are on the crystal's structure and ground state.", "r²SCAN puts the magnetic metals Cr, Fe and Co too low in energy beside many of their compounds, so one that has been made can seem unstable, most of all where that element is among its competing phases.", "r²SCAN can give a metal moments that are too large, or that the real one lacks, and can choose the wrong order."], "values": {"filled_shells": {"Hf 5d": {"electrons_per_atom": 3.2, "centre_eV": -3.01, "lower_mark_eV": -7.5, "upper_mark_eV": -0.8}, "Cr 3d": {"electrons_per_atom": 5.4, "centre_eV": -2.12, "lower_mark_eV": -5.1, "upper_mark_eV": -0.5}, "Si 3p": {"electrons_per_atom": 2.8, "centre_eV": -3.91, "lower_mark_eV": -8.2, "upper_mark_eV": -1.5}}, "states_at_the_fermi_level_per_eV_per_atom": 0.41, "mean_states_per_eV_per_atom_in_ranges_from_the_fermi_level": {"−1.5 to 0 eV": 0.55, "−0.3 to 0 eV": 0.4, "0 to 0.3 eV": 0.47, "0 to 1.5 eV": 0.64}, "shares_at_the_fermi_level_percent": {"Cr 3d": 54, "Hf 5d": 26, "Si 3p": 13, "the rest": 6}, "states_at_the_fermi_level_per_eV_per_atom_of_its_element": {"Hf 5d": 0.43, "Cr 3d": 0.9, "Si 3p": 0.11}}, "structure": {"cell": {"a": 9.027, "b": 9.683, "c": 7.957}, "sites": [["Hf", "4g", 0.1684, 0.1786, 0], ["Hf", "8i", 0.1719, 0.4529, 0.2459], ["Cr", "4e", 0, 0, 0.2445], ["Cr", "8i", 0.0801, 0.7503, 0.2486], ["Si", "4g", 0.0387, 0.6202, 0], ["Si", "4g", 0.1286, 0.893, 0], ["Si", "4h", 0.0374, 0.6249, 0.5], ["Si", "4h", 0.1145, 0.8948, 0.5], ["Si", "8i", 0.1705, 0.182, 0.3507]], "relaxed_in": "r²SCAN", "starting_structure": "a calculated one from the Materials Project"}, "ground_state": {"method": "r²SCAN", "program": "our DFT code", "energy_above_hull_meV_per_atom": 20, "magnetic_order": "ferrimagnetic"}, "notes_on_the_results": {"notes": ["Within 1.5 eV of the Fermi level the density of states, per eV and atom and averaged over about 0.1 eV, is highest (0.78) at −1.45 eV. Within 1.5 eV of the Fermi level it is lowest (0.38) at −0.30 eV."]}, "run_times": {"this_property": ["Our DFT code, r²SCAN single point with density of states (48 atoms, 80 k-points, 504-point k-mesh for the density of states, spin-polarised): 15 min on 16 vCPUs (AMD EPYC)."]}}